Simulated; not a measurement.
{"step": "Ir(C2H4)2(acac)* → Ir(CH3C(O)CC(CH3)O)(C2H4)2* + H*", "covered_by": "acac*, 4 in the cell, or 2.5 a nm²", "abbreviations": {"acac": "acetylacetonate, C5H7O2"}, "face": "Ir(111)", "about": "Part of a network of reactions for the thermal atomic layer deposition of Ir on itself. The slab was cut from the crystal at rev-vdW-DF2's lattice (a = 3.859 Å), and is 11.1 Å thick, with its lowest 67% of atoms held. In rev-vdW-DF2's tests of this slab with Cl, CO and an adatom, a finer k-mesh than the energies' moved an energy of adsorption by up to 0.02 eV (1.0%), a wider cell (where the site was the same) by 0.05 eV (2.3%), and more held layers by 0.06 eV (2.9%), where the percentages are of those energies' mean size.", "method": "Plane-wave PAW DFT in our DFT code. rev-vdW-DF2 made the structures and vibrations, from starts that learned potentials proposed, and r²SCAN+rVV10, optB88-vdW and RPBE are single points on those structures. optB88-vdW is close kin to rev-vdW-DF2, so their agreement shows little. RPBE has no dispersion, so it binds large fragments too weakly, to the slab and to each other. A star marks what is adsorbed. Energies are electronic, with no zero-point energy unless they say so. PET-MAD ran with D3 dispersion. The slab is Ir150, with its lowest 100 atoms held, in a cell of 1.61 nm² by 30 Å, with a dipole correction. Its k-mesh is 2×2 shifted for structures and 3×3 shifted for energies, which are extrapolated from a Gaussian smearing of 0.2 eV. Each energy had a search for lower electronic states. rev-vdW-DF2's also tested for a magnet, and the other methods have spin only where it found one. In a bond or a structure the slab's atoms are marked (s) and the layer's (l), and z is from the slab's highest atom under the layer alone. Atoms count as bonded within 1.22 times the sum of their covalent radii plus 0.1 Å, and hollows of different stacking aren't told apart. Wavenumbers are with the slab held still, so by the reduced mass the stretch of a bond to one of its atoms is too low, by up to about half where that atom is much the lighter. The layer is held still too, so the stretch of a heavy atom's bond to one of its light atoms can be several times too low. The layer's copies are spectators, and whatever the equation names is added to them. Every structure has that same count, which stay whole on the slab but are arranged anew, and its energy is taken against the layer alone, as its own search arranged it, which needn't be the lowest way. What is added can squeeze the spectators into the rest of a small cell, which can cost more than on a wide face at this coverage. Only a metal atom that is added, bare or in a complex, may bond to spectators, and not if one of its ligands is their like. Any other bond to one counts as another species, and so as another step. Whether such a layer would form, or last at a process's temperature, isn't tested here. Each reactant and product is at its lowest found, in a cell of its own with the whole layer. But Ir(C2H4)2(acac)* was sought by landing the free molecule, so a lower form may lie behind a barrier. A path may pass through such a form, and the values still count from the given one.", "the_layer_alone_in_rev-vdW-DF2": {"copies_by_their_bonds": {"C to 1 Ir (×2); O to 1 Ir (×2)": 3, "C to 1 Ir; O to 1 Ir (×2)": 1}}, "search": "The learned potential PET-MAD began 18 scans and 40 guesses with the bonds half made, tried tops in 80 further arrangements of the spectators, and refined the lowest. Another search began from a low pose of Ir(C2H4)2(acac)* that DFT had relaxed. DFT tried only the lowest few paths, and a lower one may exist. Moves between sites, of the spectators too, are taken to be faster than the step.", "known_errors": ["Against 15 barriers of small molecules on Ru, Rh, Ir and NiAl, derived from measurements (three are those of functionals that match molecular beams, one of them RPBE), the mean absolute error was 0.41 eV (46% of the mean size) in rev-vdW-DF2, 0.50 (55%) in r²SCAN+rVV10, 0.35 (39%) in optB88-vdW and 0.16 (18%) in RPBE. On average rev-vdW-DF2 put the 7 from the gas 0.56 eV (77%) too low, the 5 splittings on the surface 0.29 eV (31%) too low and the 3 recombinations 0.28 eV (22%) too high. In rev-vdW-DF2, 29 differences between them of over 0.2 eV (0.87 on average) were 58% off, and 86% had the right sign. So rev-vdW-DF2 missed our pass mark (0.2 eV and 25%, with differences under 50% off and 85% right in sign). RPBE met it. Trends between faces are barely tested. No measured case had a halogen, a precursor or a large ligand, or was on Mo or a silicide.", "In all 26 whole reactions that were checked against tabulated enthalpies (of metal halides, carbonyls and RuO₄), all four methods put the way from the gaseous precursor to the film too far uphill, by a mean 1.6 to 1.9 eV a molecule (47% to 57% of the mean size). Their spread doesn't show this error, and how it's shared among the steps is unknown.", "That check is of clean faces. Among spectators only two values were checked, water's binding among O on Ru and CO's barrier to burning among O on Rh (with 0.44 of a layer, against the measured 0.5), and the mean absolute error was 0.18 eV (20% of the mean size) in rev-vdW-DF2, 0.33 (37%) in r²SCAN+rVV10, 0.18 (21%) in optB88-vdW and 0.27 (30%) in RPBE. These are too few for a pass.", "A lower arrangement may exist. A fragment that is no step's reactant has seldom had such a start.", "Of 161 random states and tops on covered faces, a search twice as long from another seed found one lower by over 0.1 eV for 29 (18%), by 1.12 eV at most, and only a higher one for 25. It found one for 1 of the 2 that had none.", "In 14 random cases with no spin in the narrower cells, VASP's r²SCAN+rVV10 gave the saddles' heights over their two ends within 0.008 eV of this program's on average (1.0% of their mean size), and 0.04 eV at worst."], "outcome": "The top is a saddle that was converged on DFT's forces, with a negative curvature along its mode. DFT relaxations from its two sides gave the structures before and after it. Those could stop at 0.05 eV/Å, so either may be a shelf and no true minimum.", "top_above_the_reactants_eV": {"covered": {"rev-vdW-DF2": 1.2, "r²SCAN+rVV10": 0.7, "optB88-vdW": 1.45, "RPBE": 4.44, "range": "3.74 eV, 192% of their mean size (0.75 eV without RPBE)"}, "clean": {"rev-vdW-DF2": 0.67, "r²SCAN+rVV10": 0.67, "optB88-vdW": 0.78, "RPBE": 0.61}}, "top_above_the_free_molecule_eV": {"covered": {"rev-vdW-DF2": 0.3, "r²SCAN+rVV10": -0.39, "optB88-vdW": 0.28, "RPBE": 4.97, "range": "5.36 eV, 361% of their mean size (0.69 eV without RPBE)", "signs": "differ"}, "clean": {"rev-vdW-DF2": -1.81, "r²SCAN+rVV10": -2.38, "optB88-vdW": -1.7, "RPBE": 0.94}}, "rise_of_the_top_from_the_clean_face_eV": {"rev-vdW-DF2": 2.11, "r²SCAN+rVV10": 1.99, "optB88-vdW": 1.98, "RPBE": 4.03, "range": "2.05 eV, 81% of their mean size (0.13 eV without RPBE)", "signs": "agree"}, "rates": {"about": "By transition-state theory, at kT/h over the highest in free energy of the top and the two sides, with no tunnelling, diffusion or count of equivalent paths. Where two fragments meet, a constant is per site, and is to be multiplied by both coverages. The adsorbate's atoms vibrate harmonically on a rigid slab, with imaginary modes and those under 50 cm⁻¹ raised to that, which understates the entropy of what is loosely bound. They leave out the layer's own vibrations and the entropy of its arrangements. The products apart have no energy here, so no rise to them is counted.", "°C": [200, 300, 400], "forward": {"rev-vdW-DF2_zero_point_change_to_the_top_eV": -0.13, "rev-vdW-DF2_prefactor_over_the_top_at_300_°C_per_s": "1.6e+09", "log10_rate_constant_per_s": {"rev-vdW-DF2": [-2.2, -0.3, 1.1], "r²SCAN+rVV10": [3.1, 4.1, 4.8], "optB88-vdW": [-4.8, -2.4, -0.7], "RPBE": [-36.7, -28.7, -23.1], "range": [39.8, 32.8, 27.9], "range_without_RPBE": [7.9, 6.5, 5.5]}}, "from_the_gas": {"about": "Of an ideal gas that is trapped at every collision, and then either leaves or takes this step, on 15 sites a nm². It assumes a free way to where the path begins, which may be a ready hole in the layer, so the real chance may be orders of magnitude lower.", "collisions_per_site_and_s_at_10_Pa": [4300.0, 3900.0, 3600.0], "log10_chance_per_collision_if_the_way_in_is_free": {"rev-vdW-DF2": [-11.5, -11.0, -10.7], "r²SCAN+rVV10": [-4.1, -5.0, -5.5], "optB88-vdW": [-11.3, -10.9, -10.6], "RPBE": [-61.2, -52.1, -45.6], "range": [57.1, 47.1, 40.1], "range_without_RPBE": [7.4, 6.0, 5.2]}}}, "in_rev-vdW-DF2": {"apart": {"Ir(C2H4)2(acac)*": "it lies clear of the slab"}, "along_the_path": {"before": {"eV_against_the_top_on_the_structures_mesh": -0.01, "parting_C20–H21_Å": 1.25, "bonded": "Ir to 2 Ir; O to 1 Ir (×2); C to 2 Ir; H to 1 Ir; C to 1 Ir"}, "top": {"eV_against_the_top_on_the_structures_mesh": 0.0, "parting_C20–H21_Å": 1.38, "bonded": "Ir to 2 Ir; O to 1 Ir (×2); C to 1 Ir (×2); H to 1 Ir"}, "after": {"eV_against_the_top_on_the_structures_mesh": -0.64, "parting_C20–H21_Å": 2.45, "bonded": "Ir to 2 Ir; O to 1 Ir (×2); C to 1 Ir (×2); H to 1 Ir"}}, "at_the_top": {"bonds_to_the_slab_Å": {"Ir1–Ir(s)": [2.73, 2.83], "O19–Ir(s)": [2.15], "C20–Ir(s)": [2.06], "H21–Ir(s)": [1.71], "C22–Ir(s)": [2.15], "O27–Ir(s)": [2.17]}, "own_bonds_Å": {"Ir1–C2": 2.09, "Ir1–C5": 2.13, "C2–C5": 1.43, "Ir1–C8": 2.13, "Ir1–C11": 2.15, "C8–C11": 1.41, "C14–C18": 1.51, "C18–O19": 1.3, "C18–C20": 1.46, "C20–H21": 1.38, "C20–C22": 1.51, "C22–C23": 1.5, "Ir1–O27": 2.14, "C22–O27": 1.45}, "bader_charge_e": -0.62, "bader_charges_e": {"Ir1": 0.57, "C2": -0.09, "C5": -0.12, "C8": -0.1, "C11": -0.08, "C14": 0.03, "C18": 0.69, "O19": -1.05, "C20": -0.19, "C22": 0.35, "C23": 0.03, "O27": -0.93}, "work_function_eV": {"the_layer_alone": 3.68, "with_it": 3.16}, "wavenumbers_cm-1": "309i 56 87 104 118 148 158 188 193 204 225 242 243 251 266 272 300 305 367 375 395 420 426 459 484 520 523 534 571 639 706 754 763 791 796 799 801 841 889 912 934 955 964 979 987 997 1003 1017 1088 1159 1162 1166 1185 1218 1263 1292 1332 1342 1393 1404 1417 1423 1438 1451 1462 1472 1664 2903 2942 2964 2979 2988 3017 3037 3038 3040 3071 3075 3091 3112 3245", "to_the_nearest_spectators_Å": ["H26–H(l) 1.70", "H24–H(l) 1.83", "H4–C(l) 2.29"], "structure_Å": "Ir1 0.00 0.00 2.34; C2 -1.27 -1.21 3.50; H3 -1.22 -2.22 3.09; H4 -2.25 -0.78 3.57; C5 -0.22 -0.72 4.34; H6 -0.44 0.07 5.07; H7 0.58 -1.41 4.64; C8 -0.05 1.97 3.16; H9 0.36 1.97 4.18; H10 0.43 2.69 2.48; C11 -1.37 1.55 2.94; H12 -1.95 1.97 2.11; H13 -1.98 1.22 3.78; C14 2.79 0.85 4.09; H15 3.86 0.61 4.26; H16 2.59 1.83 4.53; H17 2.19 0.09 4.60; C18 2.53 0.92 2.60; O19 2.76 2.09 2.08; C20 2.51 -0.22 1.68; H21 3.88 -0.19 1.51; C22 2.27 -1.69 1.92; C23 2.92 -2.20 3.18; H24 3.95 -1.84 3.17; H25 2.41 -1.80 4.07; H26 2.94 -3.29 3.25; O27 0.84 -1.93 1.96; Ir(s) -1.22 0.02 -0.10; Ir(s) 1.47 0.11 -0.06; Ir(s) 2.83 2.39 -0.04; Ir(s) 4.23 0.03 -0.15; Ir(s) 2.85 -2.35 -0.04; Ir(s) 0.17 -2.31 -0.07; H(l) 2.43 -4.70 2.44; H(l) 5.16 -2.78 4.17; C(l) -4.42 -1.18 4.18"}}, "notes": ["Ir(C2H4)2(acac)* is bound differently on the clean face (Ir to 3 Ir; C to 1 Ir (×2); O to 1 Ir), so the two faces' values are of unlike states.", "In RPBE the reactant lies above the free molecule at this structure, so barriers and rates from that state mean little there."], "doubts": ["The barrier to getting through the layer from the gas has no estimate here, and may be what limits this step.", "Some of these results are doubtful; see the notes after them."], "notes_on_the_results": {"doubts": ["On PET-MAD 23 of 112 starts of Ir(C2H4)2(acac)* on the clean face broke up, so it may split as it lands. Its state is only the lowest that stayed whole."]}, "run_times": ["a search for a fragment's layers with the learned potential PET-MAD (276 atoms): 7,503 s on 16 vCPUs (AMD EPYC).", "anneals by molecular dynamics, and relaxations with a learned potential, and not DFT (206 atoms): 128 s on one shared H100.", "relaxations with a learned potential, and not DFT (206 atoms): 2 s on one shared H100.", "rev-vdW-DF2 relaxation of a slab in our DFT code, 4 runs (206 atoms): 404 to 790 s each on 16 vCPUs (AMD EPYC, Intel Xeon).", "rev-vdW-DF2 single point on a slab in our DFT code, with a search for lower electronic states, 3 runs (206 to 233 atoms): 958 to 1,358 s each on 32 vCPUs (AMD EPYC, Intel Xeon).", "a search for a fragment's poses with the learned potential PET-MAD (177 atoms): 3,212 s on 16 vCPUs (AMD EPYC).", "a search for a step's saddles with the learned potential PET-MAD, 3 runs (177 to 233 atoms): 1,597 to 3,972 s each on 16 vCPUs (AMD EPYC).", "a search for a fragment's poses among spectators with the learned potential PET-MAD (233 atoms): 3,795 s on 16 vCPUs (Intel Xeon).", "rev-vdW-DF2 search for a saddle and its ends in our DFT code, with the learned potential PET-MAD choosing the steps, 2 runs (233 atoms): 998 to 1,330 s each on 32 vCPUs (AMD EPYC).", "r²SCAN+rVV10 single point on a slab in our DFT code, with a search for lower electronic states, 2 runs (206 to 233 atoms): 417 to 624 s each on 32 vCPUs (AMD EPYC).", "optB88-vdW single point on a slab in our DFT code, with a search for lower electronic states, 2 runs (206 to 233 atoms): 167 to 234 s each on 32 vCPUs (AMD EPYC).", "RPBE single point on a slab in our DFT code, with a search for lower electronic states, 2 runs (206 to 233 atoms): 148 to 182 s each on 32 vCPUs (AMD EPYC, Intel Xeon).", "rev-vdW-DF2 single point on a slab in our DFT code, with a search for lower electronic states (206 atoms): 206 s on 16 vCPUs (Intel Xeon).", "rev-vdW-DF2 force constants of an adsorbate by finite differences in our DFT code, 5 runs (233 atoms): 2,002 to 5,819 s each on 16 vCPUs (Intel Xeon)."]}